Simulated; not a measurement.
{"formula": "Cs3Ta2Ni3S8", "space_group": "C2", "property": "band gap", "method": {"name": "HSE06, without phonons or spin–orbit coupling, but for the values that name the coupling", "program": "dft", "known_error": "In our tests on 44 magnetic insulators of 3d metals, HSE06 missed the measured gap, mostly an edge of absorption, by 0.7 eV on average, and was usually too wide."}, "notes": ["The least direct gap is taken within one spin.", "HSE06 can open a false gap in a magnetic chalcogenide, pnictide or intermetallic compound of V, Cr, Fe, Co or Ni that is really a metal, or make a real gap far too wide: in one of our tests three times the measured one.", "That is with the moments along c, and is only an estimate, since a magnet's band edges may be other states in the two methods.", "Coordinates of k are in the reciprocal axes of the conventional cell.", "The remaining notes are on the crystal's structure and ground state.", "r²SCAN's large moments can open a gap in a chalcogenide or pnictide of Fe, Co or Ni that is really a metal, as FeSe is, though a real gap may also be over twice as wide.", "r²SCAN+rVV10 can choose the wrong magnetic order, or give one to a crystal that really has none."], "caution": "The crystal's structure or ground state is in some doubt; see the notes after the results.", "structure": {"cell": {"a": 19.89, "b": 5.531, "c": 7.766, "beta": 99.01}, "sites": [["Cs", "2a", 0, 0, 0], ["Cs", "4c", 0.169, 0.5162, 0.1966], ["Ni", "2b", 0, 0.2795, 0.5], ["Ni", "4c", 0.1243, 0.7676, 0.6695], ["Ta", "4c", 0.1294, 0.2686, 0.6844], ["S", "4c", 0.04, 0.5111, 0.7359], ["S", "4c", 0.0867, 0.0307, 0.4485], ["S", "4c", 0.1635, 0.0049, 0.907], ["S", "4c", 0.2141, 0.527, 0.6423]], "relaxed_in": "r²SCAN+rVV10", "starting_structure": "a guess, made by putting other elements into another crystal's structure, and relaxing or resizing it with learned potentials"}, "values": {"band_gap_eV": 2.18, "gap_type": "indirect", "valence_top_at": "zone-boundary point k = (0.5, 0.5, 0)", "conduction_bottom_at": "zone-boundary point k = (1, 0, −0.5)", "least_direct_gap_eV": 2.23, "least_direct_gap_at": "zone-boundary point k = (0.5, 0.5, −0.5)", "band_gap_with_spin_orbit_eV": 2.17}, "ground_state": {"method": "r²SCAN+rVV10", "program": "dft", "energy_above_hull_meV_per_atom": 36, "band_gap_eV": 0.22, "band_gap_with_spin_orbit_eV": 0.21, "magnetic_order": "ferromagnetic", "kind_of_order_is_decided_in_this_method": false}, "notes_on_the_results": {"notes": ["Both edges belong to the minority spin.", "The gap with spin–orbit coupling is HSE06's, less the 0.01 eV that the coupling takes from the gap in r²SCAN+rVV10 on this structure.", "The coupling changes the ground state's gap by at most a third, and on average narrows its direct gaps by under a third of the least one, so the bands are taken not to be inverted by it.", "The remaining notes are on the crystal's structure and ground state.", "The crystal's relaxation moved far from the starting structure.", "The magnetic order is undecided, since an order that lay near or below parallel spins in rougher runs has no final run on this structure.", "A distortion to a lower symmetry strains the crystal by up to 0.5% and shifts atoms by up to 0.03 Å, which is averaged out in the structure that is given."]}, "run_times": {"this_property": ["HSE06 single point with band energies (16 atoms, 20 k-points, bands at 8 k-points, spin-polarised): 2.9 min on 16 vCPUs (Intel Xeon)."]}}